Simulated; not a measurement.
{"formula": "Sc3Ir2Si4", "space_group": "C2/m", "property": "Mössbauer parameters", "of": {"nucleus": "193Ir"}, "method": {"name": "r²SCAN", "program": "dft", "known_error": "These runs use's own PAW data, which differ from the ground state's."}, "notes": ["Spin–orbit coupling is left out, which can move the gradients at and beside Ir. In our tests it moved some heavy elements' by next to nothing, and Bi's in Bi₂Se₃ by over half.", "Where the asymmetry is near 1, the signs and Vzz's axis say little.", "The line was fitted to shifts from −2.26 to +0.26 mm/s, so one outside that range may be further off."], "caution": "The crystal's structure or ground state is in some doubt; see the notes after the results.", "values": {"sites": {"Ir": {"isomer_shift_mm_per_s": 0.28, "quadrupole_splitting_mm_per_s": 2.81, "Vzz_1e21_V_per_m2": 16.0, "asymmetry": 0.95, "Vzz_axis": "at 60° to its shortest bond (to Si)"}}}, "structure": {"cell": {"a": 10.189, "b": 4.056, "c": 7.648, "beta": 110.06}, "sites": [["Sc", "2a", 0, 0, 0], ["Sc", "4i", 0.3787, 0, 0.304], ["Ir", "4i", 0.3181, 0, 0.6441], ["Si", "4i", 0.0842, 0, 0.4069], ["Si", "4i", 0.2747, 0, 0.9273]], "relaxed_in": "r²SCAN", "starting_structure": "a calculated one from the Alexandria database"}, "ground_state": {"method": "r²SCAN", "program": "dft", "energy_above_hull_meV_per_atom": 47, "magnetic_order": "none"}, "notes_on_the_results": {"notes": ["The parameters are for atoms at rest. Velocities are for the γ ray of 73 keV. The splitting has the sign of eQVzz, for the ground level's tabulated quadrupole moment Q of +751 mb (Stone, IAEA, INDC(NDS)-0833, 2021).", "By Löwdin's projections in the DFT code, Ir's d orbitals hold 8.13 electrons, and dxy + dx²−y² − (dxz + dyz)/2 − dz² is +0.06, with z along the axis of Vzz. These counts move charge from anions to cations, so they compare only between sites with like neighbours, and to about 0.03 electron. A positive imbalance makes Vzz more positive, but uneven p orbitals, which aren't counted, often outweigh it.", "The isomer shift is against Ir metal, from the density at the nucleus by a straight line that is fitted to the measured shifts of 7 sites. So few sites make the known error itself unsure, and five of them are complex ions, which we calculated in salts of our own choice.", "The remaining notes are on the crystal's structure and ground state.", "Another structure of this formula, one built by analogy with a form of Sc₃Ni₂Si₄, in space group Pnma, lies 45 meV per atom below the crystal."]}, "run_times": {"this_property": ["r²SCAN single point with electric field gradients (9 atoms, 2,800 k-points): 37 s on 16 vCPUs (Intel Xeon).", "r²SCAN single point with electric field gradients on a coarser k-mesh as a check (9 atoms, 1,512 k-points): 88 s on 4 vCPUs (Intel Xeon).", "r²SCAN single point (9 atoms, 576 k-points): 10 s on 16 vCPUs (AMD EPYC).", "Together these used 18 vCPU-minutes."]}}